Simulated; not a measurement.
{"formula": "TaON", "space_group": "P2_1/c", "property": "electronic permittivity and Born charges", "method": {"name": "HSE06 perturbation theory, with the ions held, on the structure from r²SCAN", "program": "our DFT code", "known_error": "In our tests of HSE06 on 19 crystals without moments, the electronic permittivity was typically 2% from the measured one, and at worst 35% too low."}, "notes": ["The indices and the reflectance, at normal incidence, hold well below the gap and above the vibrations, and the polarisability is by Clausius and Mossotti's relation. A single permittivity is a mean over directions, and the single index and the reflectance follow from the mean electronic permittivity. The principal indices are listed lowest first, and the birefringence is their spread.", "Tensors have x along a and y in the plane of a and b, and a Born tensor is that of the atom at its site's listed position, with a row for each direction of the field.", "The structure's stability wasn't tested in HSE06.", "The values leave out spin–orbit coupling.", "The remaining notes are on the crystal's structure and ground state.", "The gap in r²SCAN is typically 20 to 30% too narrow, by our tests."], "caution": "The crystal's structure or ground state is in some doubt; see the notes after the results.", "values": {"electronic_permittivity": 7.18, "refractive_index": 2.68, "principal_refractive_indices": [2.55, 2.681, 2.801], "birefringence": 0.251, "reflectance_below_the_gap": 0.208, "electronic_polarisability_Å3_per_formula_unit": 5.14, "electronic_permittivity_tensor": [[6.51, 0, -0.09], [0, 7.85, 0], [-0.09, 0, 7.18]], "born_charges_e": [{"site": "Ta", "mean": 6.29, "tensor": [[6.0, 0.5, -0.04], [0.28, 6.94, -0.03], [-0.04, -0.39, 5.93]]}, {"site": "O", "mean": -2.87, "tensor": [[-3.62, 1.46, -0.22], [1.51, -2.83, -0.76], [-0.25, -0.66, -2.17]]}, {"site": "N", "mean": -3.41, "tensor": [[-2.38, 0.19, 0.26], [0.44, -4.11, 0.39], [0.28, 0.62, -3.76]]}]}, "structure": {"cell": {"a": 4.971, "b": 5.035, "c": 5.186, "beta": 99.63}, "sites": [["Ta", "4e", 0.2069, 0.0453, 0.2839], ["O", "4e", 0.4378, 0.1742, 0.653], ["N", "4e", 0.0558, 0.744, 0.5211]], "relaxed_in": "r²SCAN", "starting_structure": "a measured one from the Crystallography Open Database"}, "ground_state": {"method": "r²SCAN", "program": "our DFT code", "energy_above_hull_meV_per_atom": 0, "magnetic_order": "none"}, "notes_on_the_results": {"notes": ["The field's k-mesh was a little too coarse. So the response is corrected by two thirds of the change that r²SCAN shows from that mesh to a converged one, since HSE06's electronic permittivity changed by about that share in our tests. Uncorrected, its mean is 7.05.", "The remaining notes are on the crystal's structure and ground state.", "Only estimates put some other structures of this formula higher, so one may still be lower. They rest partly on a stored DFT result in ABINIT's r²SCAN, shifted by a fit to the scale of our DFT code's r²SCAN, and partly on a structure that a learned potential relaxed, and DFT didn't."]}, "run_times": {"this_property": ["Our DFT code, HSE06 single point (12 atoms, 36 k-points): 11 s on 16 vCPUs (AMD EPYC).", "Our DFT code, HSE06 DFPT permittivity and Born charges with their ground state (12 atoms, 36 k-points): 3.7 min on 16 vCPUs (AMD EPYC).", "Our DFT code, r²SCAN DFPT permittivity and Born charges with their ground state, 2 runs (12 atoms): 15 s (36 k-points) and 1.7 min (120 k-points, 480-point k-mesh for the field's response in a reduced basis) on 16 vCPUs (AMD EPYC).", "Together these used 94 vCPU-minutes."]}}